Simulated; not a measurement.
{"formula": "ZrNi4Cu", "space_group": "F-43m", "property": "orbital make-up of the electronic states", "method": {"name": "r²SCAN, with Löwdin's projections of the states", "program": "our DFT code", "known_error": "In our tests on 61 crystals, our DFT code and VASP agreed within 0.05 eV on a centre and 1 point on a share nine times in ten, but another choice of orbitals often changes a share by 10 to 60% of itself, and typically moves a centre by 0.1 eV, or by 0.3 for an early metal's d and 0.7 for a metal's p."}, "notes": ["Our DFT code projects the states on free atoms' orbitals, made orthogonal by Löwdin's method, and our own script averages over energy, so counts and shares are approximate.", "A shell's centre is the mean energy of the middle 80% of its filled states, over all its element's atoms, and its marks are the means around their 10% and 90% points. Its count includes its share of the bonds, so a formally empty shell has one too.", "Energies are from the Fermi level, and states are counted down to −12 eV, or −17 for Zr 4d. A shell may have gaps between its marks, so its centre is a mean and needn't be a level. Weight in a distant band can pull a mark far out, and the centre too.", "Densities of states are of both spins, and are converged to about 5%, except beside narrow peaks and in dips. Those at the Fermi level are averaged over about 0.1 eV, so beside a steep edge they take in its tail.", "The rest of the states lies in shells that aren't named, such as most elements' outer s, or in no orbital, as between the atoms. Most metals' empty p shells aren't projected on, so their neighbours' counts and shares take in part of that weight."], "values": {"filled_shells": {"Zr 4d": {"electrons_per_atom": 3.3, "centre_eV": -2.83, "lower_mark_eV": -5.0, "upper_mark_eV": -0.8}, "Ni 3d": {"electrons_per_atom": 8.9, "centre_eV": -2.05, "lower_mark_eV": -3.8, "upper_mark_eV": -0.7}, "Cu 3d": {"electrons_per_atom": 9.7, "centre_eV": -2.8, "lower_mark_eV": -3.9, "upper_mark_eV": -1.5}}, "states_at_the_fermi_level_per_eV_per_atom": 0.59, "mean_states_per_eV_per_atom_in_ranges_from_the_fermi_level": {"−1.5 to 0 eV": 1.79, "−0.3 to 0 eV": 0.72, "0 to 0.3 eV": 0.51, "0 to 1.5 eV": 0.54}, "shares_at_the_fermi_level_percent": {"Ni 3d": 81, "Zr 4d": 7, "Cu 3d": 2, "the rest": 11}, "states_at_the_fermi_level_per_eV_per_atom_of_its_element": {"Zr 4d": 0.25, "Ni 3d": 0.71, "Cu 3d": 0.054}}, "structure": {"cell": {"a": 6.667}, "sites": [["Zr", "4a", 0, 0, 0], ["Ni", "16e", 0.6239, 0.6239, 0.6239], ["Cu", "4c", 0.25, 0.25, 0.25]], "relaxed_in": "r²SCAN", "starting_structure": "a calculated one from the Open Quantum Materials Database"}, "ground_state": {"method": "r²SCAN", "program": "our DFT code", "energy_above_hull_meV_per_atom": 0, "magnetic_order": "none"}, "notes_on_the_results": {"notes": ["Within 1.5 eV of the Fermi level the density of states, per eV and atom and averaged over about 0.1 eV, is highest (3.46) at −0.95 eV. It stays above half of that from −1.23 to −0.68 eV. Within 1.5 eV of the Fermi level it is lowest (0.38) at +0.40 eV."]}, "run_times": {"this_property": ["Our DFT code, r²SCAN single point with density of states (6 atoms, 9×9×9 k-mesh, 17×17×17 k-mesh for the density of states): 31 s on 4 vCPUs (AMD EPYC)."]}}